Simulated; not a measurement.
{"step": "CCCC* → CCC* + C*", "face": "Ru(10-15)", "about": "Part of a survey of atoms and small clusters of C, B, Si and P, some with N or O, which a precursor or co-reactant might leave in the thermal atomic layer deposition of Ru on itself. The slab was cut from the crystal at rev-vdW-DF2's lattice (a = 2.711, c = 4.276 Å), and is 7.2 Å thick, with its lowest 50% of atoms held. It has narrow (0001) terraces, between steps of both close-packed sorts. In rev-vdW-DF2's tests of this slab with Cl, CO and an adatom, a finer k-mesh than the energies' moved an energy of adsorption by up to 0.01 eV (0.6%), a wider cell (where the site was the same) by 0.01 eV (0.6%), and more held layers by 0.13 eV (7.0%), where the percentages are of those energies' mean size.", "method": "Plane-wave PAW DFT in our DFT code. rev-vdW-DF2 made the structures and vibrations, from starts that learned potentials proposed, and r²SCAN+rVV10, optB88-vdW and RPBE are single points on those structures. optB88-vdW is close kin to rev-vdW-DF2, so their agreement shows little, and RPBE has no dispersion, so it binds large fragments too weakly. A star marks what is adsorbed. Each fragment is alone in its cell on a clean face, where a film that grows is crowded and rough. Energies are electronic, with no zero-point energy unless they say so. The slab is Ru80, with its lowest 40 atoms held, in a cell of 1.35 nm² by 22.5 Å, with a dipole correction. Its k-mesh is 2×2 shifted for structures and 3×3 for energies, which are extrapolated from a Gaussian smearing of 0.2 eV. Each energy had a search for lower electronic states. rev-vdW-DF2's also tested for a magnet, and the other methods have spin only where it found one. Wavenumbers are with the slab held still, so by the reduced mass the stretch of a bond to one of its atoms is too low, by up to about half where that atom is much the lighter. Reactants and products are each at their lowest found, and apart, from runs that aren't among those timed here. Atoms count as bonded within 1.22 times the sum of their covalent radii plus 0.1 Å, and hollows of different stacking aren't told apart.", "search": "The learned potential PET-MAD began 18 scans and 40 guesses with the bonds half made, and refined the lowest, which it also tried at 24 other places. Another learned potential climbed from 32 copies of the lowest tops. DFT tried 1 of the lowest paths, and a lower one may exist. Moves between sites and conformers are taken to be faster than the step. One calculator jumped between all these structures, which is the likely cause of any warning on its trajectory's energy.", "known_errors": ["Against 15 barriers of small molecules on Ru, Rh, Ir and NiAl, derived from measurements (three are those of functionals that match molecular beams, one of them RPBE), the mean absolute error was 0.41 eV (46% of the mean size) in rev-vdW-DF2, 0.50 (55%) in r²SCAN+rVV10, 0.35 (39%) in optB88-vdW and 0.16 (18%) in RPBE. On average rev-vdW-DF2 put the 7 from the gas 0.56 eV (77%) too low, the 5 splittings on the surface 0.29 eV (31%) too low and the 3 recombinations 0.28 eV (22%) too high. In rev-vdW-DF2, 29 differences between them of over 0.2 eV (0.87 on average) were 58% off, and 86% had the right sign. So rev-vdW-DF2 missed our pass mark (0.2 eV and 25%, with differences under 50% off and 85% right in sign). RPBE met it. Trends between faces are barely tested. No measured case had a halogen, a precursor or a large ligand, or was on Mo or a silicide.", "No measured case had B, Si, P, a bare cluster or a C–C scission, and the error in an energy of formation grows with each atom.", "A random 162 steps were searched again on PET-MAD alone, about three times as hard and from another seed. In rev-vdW-DF2 its top was over 0.1 eV lower (about 14% of a typical barrier) in 24, and that much higher in 11. Only 10 of the lower ones were converged saddles that lead to the products, and those were at most 0.5 eV lower.", "As a test of the program alone, VASP made r²SCAN+rVV10 single points on the same structures for 1099 steps of smaller fragments without spin. Its barriers differed from our DFT code's by a mean 0.004 eV (0.6% of their mean size), and by at most 0.03."], "outcome": "The top is a saddle that was converged on DFT's forces, with a negative curvature along its mode. DFT relaxations from its two sides gave the structures before and after it. Those could stop at 0.05 eV/Å, so either may be a shelf and no true minimum.", "top_above_the_reactants_eV": {"rev-vdW-DF2": 1.07, "r²SCAN+rVV10": 1.08, "optB88-vdW": 1.08, "RPBE": 1.07, "range": "0.01 eV, 1% of their mean size (0.01 eV without RPBE)"}, "reaction_energy_eV": {"rev-vdW-DF2": -0.07, "r²SCAN+rVV10": -0.15, "optB88-vdW": -0.11, "RPBE": -0.13, "range": "0.08 eV, 70% of their mean size (0.08 eV without RPBE)", "signs": "agree"}, "rates": {"about": "By transition-state theory, at kT/h over the highest in free energy of the top and the two sides, with no tunnelling, diffusion or count of equivalent paths. Where two fragments meet, a constant is per site, and is to be multiplied by both coverages. The adsorbate's atoms vibrate harmonically on a rigid slab, with imaginary modes and those under 50 cm⁻¹ raised to that, which understates the entropy of what is loosely bound.", "°C": [200, 300, 400], "forward": {"rev-vdW-DF2_zero_point_change_to_the_top_eV": -0.06, "rev-vdW-DF2_prefactor_over_the_top_at_300_°C_per_s": "1.3e+13", "log10_rate_constant_per_s": {"rev-vdW-DF2": [2.2, 4.2, 5.6], "r²SCAN+rVV10": [2.2, 4.2, 5.6], "optB88-vdW": [2.2, 4.1, 5.5], "RPBE": [2.3, 4.2, 5.6], "range": [0.1, 0.1, 0.1], "range_without_RPBE": [0.0, 0.1, 0.1]}}, "backward": {"rev-vdW-DF2_zero_point_change_to_the_top_eV": -0.04, "rev-vdW-DF2_prefactor_over_the_top_at_300_°C_per_s": "7.2e+12", "log10_rate_constant_per_s": {"rev-vdW-DF2": [1.1, 3.2, 4.6], "r²SCAN+rVV10": [0.2, 2.4, 4.0], "optB88-vdW": [0.6, 2.8, 4.3], "RPBE": [0.4, 2.6, 4.2], "range": [0.9, 0.8, 0.6], "range_without_RPBE": [0.9, 0.8, 0.6]}}}, "in_rev-vdW-DF2": {"apart": {"CCCC*": "C to 4 Ru (×2); C to 2 Ru (×2)", "C*": "C to 5 Ru", "CCC*": "C to 3 Ru (×2); C to 2 Ru"}, "along_the_path": {"before": {"eV_against_the_top_on_the_structures_mesh": -1.07, "parting_C3–C4_Å": 1.43, "bonded": "C to 4 Ru (×2); C to 2 Ru (×2)"}, "top": {"eV_against_the_top_on_the_structures_mesh": 0.0, "parting_C3–C4_Å": 2.08, "bonded": "C to 4 Ru (×2); C to 2 Ru; C to 3 Ru"}, "after": {"eV_against_the_top_on_the_structures_mesh": -0.63, "parting_C3–C4_Å": 2.95, "bonded": "C to 2 Ru (×2); C to 3 Ru; C to 5 Ru"}}, "at_the_top": {"bonds_to_the_slab_Å": {"C1–Ru(s)": [2.01, 2.17, 2.25, 2.39], "C2–Ru(s)": [2.1, 2.22], "C3–Ru(s)": [1.98, 2.2, 2.47], "C4–Ru(s)": [2.0, 2.08, 2.09, 2.16]}, "own_bonds_Å": {"C1–C2": 1.41, "C2–C3": 1.4}, "bader_charge_e": -1.66, "bader_charges_e": {"C1": -0.48, "C2": -0.25, "C3": -0.32, "C4": -0.61}, "work_function_eV": {"clean": 4.87, "with_it": 5.04}, "d_band_centre_of_the_bonded_atoms_when_clean_eV": -1.45, "largest_move_of_a_slab_atom_Å": 0.13, "wavenumbers_cm-1": "499i 214 281 343 374 381 429 466 496 577 1041 1309", "structure_Å": "C1 0.00 0.00 0.27; C2 -1.20 -0.70 0.48; C3 -1.47 -2.08 0.47; C4 0.38 -2.90 -0.01; Ru(s) -0.81 1.15 -1.49; Ru(s) -0.53 -1.57 -1.45; Ru(s) 1.45 1.34 -0.11; Ru(s) 1.70 -1.30 -0.08; Ru(s) -2.96 -0.46 -0.64; Ru(s) -2.66 -3.19 -0.64; Ru(s) -0.24 -4.28 -1.45; Ru(s) 2.02 -4.03 -0.09"}}, "run_times": ["a search for a fragment's poses with the learned potential PET-MAD (84 atoms): 549 s on 16 vCPUs (Intel Xeon).", "a search for a step's saddles with the learned potential PET-MAD (84 atoms): 455 s on 16 vCPUs (Intel Xeon).", "rev-vdW-DF2 search for a saddle and its ends in our DFT code, with the learned potential PET-MAD choosing the steps (84 atoms): 823 s on 16 vCPUs (Intel Xeon).", "rev-vdW-DF2 relaxation of a slab in our DFT code (80 atoms): 45 s on 16 vCPUs (AMD EPYC).", "rev-vdW-DF2 single point on a slab in our DFT code, with a search for lower electronic states, 3 runs (80 to 84 atoms): 29 to 1,201 s each on 16 vCPUs (AMD EPYC, Intel Xeon).", "r²SCAN+rVV10 single point on a slab in our DFT code, with a search for lower electronic states, 2 runs (80 to 84 atoms): 156 to 460 s each on 16 vCPUs (AMD EPYC, Intel Xeon).", "optB88-vdW single point on a slab in our DFT code, with a search for lower electronic states, 2 runs (80 to 84 atoms): 54 to 76 s each on 16 vCPUs (AMD EPYC).", "RPBE single point on a slab in our DFT code, with a search for lower electronic states, 2 runs (80 to 84 atoms): 37 to 149 s each on 16 vCPUs (AMD EPYC, Intel Xeon).", "searches for saddles and their ends with a learned potential, and not DFT (84 atoms): 17 s on one shared H100.", "rev-vdW-DF2 force constants of an adsorbate by finite differences in our DFT code (84 atoms): 521 s on 16 vCPUs (AMD EPYC)."]}